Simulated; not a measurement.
{"property": "migration barrier of a dopant or an impurity", "host": "GeO2", "host_structure": "α-quartz", "guest": "As", "defect": "interstitial As", "charge": 3, "unpaired_electrons": 0, "choice_of_charge": "A rough first look in r²SCAN tried the charges +5, +3, +1 and −1. This one was taken as the lowest of those over part of the gap. It needn't be the stable one at a given Fermi level.", "definition": "The highest point of the lowest path that was found on which the guest can travel without end in at least one direction, counted from the defect's lowest form (a form is a relaxed local minimum), at a fixed charge and spin. As for diffusion in equilibrium, the path needn't pass through that form, though a guest that starts there has to get out of it first. The guest may take a host atom's site while that atom stays beside it (within 3.3 Å for the lowest form, unless the path has a lower one, and about 4.7 Å on the way, or 0.3 Å more in the larger cell). It leaves out the energy to form the defect, and any trapping at others.", "method": "Plane-wave PAW DFT in our DFT code, on the host's r²SCAN lattice, with the supercell fixed and all atoms free. Forms were relaxed from many starts and joined by climbing-image elastic bands, in r²SCAN at 420 eV, in 72 sites with one mean-value k-point. The search then went on from its low forms and hops in 243 sites with the Γ point. In all it took 145 relaxations and 122 bands in r²SCAN. r²SCAN's barrier is from single points on the deciding structures, at 520 eV with one mean-value k-point. HSE06's adds to each of those the change from r²SCAN to HSE06 in the 72-site cell, where both relaxed the forms and the bands. HSE06 had no search of its own. The barrier has no spin polarisation. Single points at 420 eV, with the searches' k-points, then tested the lowest form and the highest saddle against r²SCAN's triplet and, if that lay under 2.5 eV above, against a start with opposite spins. Warnings about magnetism can come from those. A charged cell has a uniform background, and no correction, which would nearly cancel in a barrier. There is no zero-point, thermal, spin–orbit or added dispersion term.", "known_errors": "Against measured barriers of interstitials, r²SCAN missed 13 in covalent semiconductors, mostly silicon, by 0.11 eV on average (at worst 0.75 too low); 5 of H, Li and He in TiO₂, SnO₂ and In₂O₃ by 0.42 eV on average (at worst 1.15 too low); and 10 loosely measured ones, most in nitrides, by 0.43 eV on average (at worst 1.15 too low). HSE06 did about as well. None was of a halogen or in HfO₂, ZrO₂ or Al₂O₃, and a measured barrier can include trapping or be along a harder direction. The search can miss a lower form or path. A second one, with other random starts and twice the effort, moved 3 of 97 barriers by over 0.1 eV. VASP, on the same structures, came within 0.02 eV of 18 r²SCAN barriers of closed-shell defects in hosts with a gap, on average, and 0.11 at worst.", "migration_barrier_eV": {"r2SCAN": 0.92, "HSE06": 0.92}, "r2SCAN_barrier_is_for_travel": "along [0 1 0]", "directions": {"about": "These are r²SCAN's as relaxed, and those by extent count from form A. Directions and planes are in the conventional cell, and stand for their equivalents, which together may span more dimensions than one path does. All but the lowest had a lighter search, and so are upper bounds.", "r2SCAN_barriers_by_extent_of_travel_eV": {"along [0 1 0]": 0.92, "in all three dimensions": 0.99}}, "path": {"about": "Structures and energies here are r²SCAN's as relaxed, before the final single points, and energies count from form A. A letter stands for all of a form's copies by symmetry, and a hop may be taken either way. Up to five of the lowest forms are listed, with those on the path. Other atoms than those named may lie well off their sites.", "forms": {"A": {"r2SCAN_energy_eV": 0.0, "is": "As between the sites. Nearest to the guest are 2 O at 1.73 to 1.76 Å."}, "B": {"r2SCAN_energy_eV": 0.29, "is": "As between the sites. Nearest to the guest are 2 O at 1.72 Å."}, "C": {"r2SCAN_energy_eV": 0.33, "is": "As between the sites. Nearest to the guest are 1 O at 1.74 Å and 2 O at 1.95 to 2.15 Å."}, "D": {"r2SCAN_energy_eV": 0.45, "is": "As between the sites. Nearest to the guest are 2 O at 1.75 to 1.80 Å and 1 O at 2.01 Å."}, "E": {"r2SCAN_energy_eV": 0.5, "is": "As between the sites. Nearest to the guest are 2 O at 1.71 to 1.80 Å."}, "F": {"r2SCAN_energy_eV": 0.5, "is": "As between the sites. Nearest to the guest are 1 O at 1.69 Å and 2 O at 1.99 to 2.08 Å."}, "G": {"r2SCAN_energy_eV": 0.51, "is": "As between the sites. Nearest to the guest are 1 O at 1.69 Å and 2 O at 1.99 to 2.09 Å."}}, "hops": [{"hop": 1, "between": ["A", "E"], "largest_moves": "As by 2.1 Å", "r2SCAN_energies_along_it_eV": [0.0, 0.1, 0.47, 0.77, 0.65, 0.54, 0.5]}, {"hop": 2, "between": ["E", "F"], "largest_moves": "Ge by 1.3 Å and As by 0.4 Å", "r2SCAN_energies_along_it_eV": [0.5, 0.56, 0.92, 0.59, 0.5], "is_the_highest": true}, {"hop": 3, "between": ["F", "G"], "largest_moves": "O by 0.7 Å", "r2SCAN_energies_along_it_eV": [0.5, 0.53, 0.53, 0.51, 0.51]}, {"hop": 4, "between": ["G", "D"], "largest_moves": "Ge by 1.2 Å", "r2SCAN_energies_along_it_eV": [0.51, 0.58, 0.87, 0.53, 0.45]}, {"hop": 5, "between": ["C", "D"], "largest_moves": "Ge by 1.3 Å", "r2SCAN_energies_along_it_eV": [0.33, 0.42, 0.86, 0.53, 0.45]}, {"hop": 6, "between": ["A", "C"], "largest_moves": "Ge by 1.2 Å", "r2SCAN_energies_along_it_eV": [0.0, 0.1, 0.47, 0.36, 0.33]}], "a_sequence_of_hops_that_repeats": [1, 2, 3, 4, 5, 6], "at_the_highest_saddle": "Nearest to the guest are 2 O at 1.71 to 1.88 Å and 1 O at 2.13 Å."}, "r2SCAN_as_relaxed_by_sites_in_the_supercell_eV": {"72": 0.9, "243": 0.92, "72, for the larger cell's form and saddle": 0.81}, "structures": {"about": "The cells are the host's r²SCAN ones. The atoms are those within 4.5 Å of the guest, in Å from it, as r²SCAN relaxed them. The saddle needn't lie beside the lowest form.", "space_group": "P3_121 (152)", "conventional_cell_ang": [[4.986, 0.0, 0.0], [-2.493, 4.318, 0.0], [0.0, 0.0, 5.677]], "supercell_ang": [[-7.48, 12.955, 0.0], [-7.48, -12.955, 0.0], [0.0, 8.637, 17.032]], "lowest_form": ["As 0.00 0.00 0.00", "O -1.36 -0.84 0.67", "O 0.97 0.05 1.47", "O -1.18 1.96 -0.38", "O 2.24 0.21 -1.44", "O -0.60 -1.47 -2.31", "O 1.60 -2.31 -0.71", "Ge 0.22 0.00 3.06", "Ge -3.06 -0.78 0.12", "Ge -2.21 1.59 -1.83", "O -0.93 1.27 2.93", "Ge 2.98 -1.26 -0.89", "O -3.19 0.27 -1.27", "O 1.10 3.24 0.58", "Ge 0.42 -2.85 -1.94", "O -1.10 1.15 -3.09", "Ge -0.55 3.57 0.12", "Ge -0.53 -0.39 -3.71", "O -0.51 -1.47 3.57", "Ge 3.07 1.70 -1.88", "O 3.84 -1.31 0.58", "O -3.80 -0.15 1.54", "O 1.88 2.85 -2.35", "O -0.62 -4.00 -1.20", "O -3.56 -2.35 -0.40", "O 1.33 -3.22 2.52", "O 1.13 -0.17 -4.19", "O 3.97 2.02 -0.44"], "highest_saddle": ["As 0.00 0.00 0.00", "O -0.40 1.56 0.58", "O -1.79 -0.38 -0.44", "O -0.52 -1.34 1.57", "O -0.25 0.41 -2.46", "O 0.39 -2.08 -1.65", "Ge -1.96 0.45 -2.02", "O 2.89 -0.30 -0.52", "O 2.01 -0.56 2.13", "Ge -2.23 -1.77 1.39", "Ge 0.55 -0.82 3.02", "Ge 0.41 3.09 0.98", "Ge 0.57 -1.06 -3.06", "Ge 2.99 -1.35 0.88", "O -0.09 0.73 3.43", "O 2.25 -2.85 0.40", "O -2.43 2.08 -1.83", "O 2.05 2.77 1.44", "Ge 1.42 -3.37 -1.05", "O -3.07 -0.61 2.30", "O 2.80 2.29 -1.53", "O -2.56 -3.05 0.34", "O 0.26 4.01 -0.49", "Ge 3.90 1.04 -1.02", "O 2.17 -0.64 -3.50", "O -2.93 2.84 1.45", "O -2.84 -0.61 -3.25", "O -0.44 3.78 2.33"]}, "warnings_in_any_run_including_those_set_aside": {"cutoff_below_recommended": "The cutoff of 420 eV is below the recommended 500 eV.", "neb_end_point": "The last end point is at least 0.078 eV higher than another geometry on the same side of the energy maximum, so the barrier from this end point is underestimated.", "lost_moment": "An atom or the cell lost its initial magnetic moment."}, "run_times": ["a first look at one charge, with several r²SCAN relaxations side by side, in our DFT code (73 atoms): 164 s on 16 vCPUs (AMD EPYC).", "a stretch of the search, which is many r²SCAN relaxations and elastic bands, in our DFT code, 3 runs (73 to 244 atoms): 3,962 to 6,553 s each on 16 vCPUs (AMD EPYC).", "r²SCAN single point, in our DFT code, 2 runs (73 atoms): 13 to 14 s each on 16 vCPUs (AMD EPYC).", "r²SCAN single point, at the higher cutoff and on the finer mesh, in our DFT code, 6 runs (244 atoms): 58 to 103 s each on 16 vCPUs (AMD EPYC).", "relaxations in r²SCAN and then in HSE06, in our DFT code (73 atoms): 66 s on 16 vCPUs (AMD EPYC).", "elastic bands in r²SCAN and then in HSE06, with their ends' relaxations, in our DFT code, 5 runs (73 atoms): 250 to 428 s each on 16 vCPUs (AMD EPYC).", "HSE06 single point, in our DFT code (73 atoms): 56 s on 16 vCPUs (AMD EPYC).", "r²SCAN single points that test a closed shell against spin-polarised states, in our DFT code, 3 runs (73 to 244 atoms): 29 to 191 s each on 16 vCPUs (AMD EPYC)."]}